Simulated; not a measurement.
{"formula": "LaAgIn", "space_group": "Imm2", "property": "Bader charges", "method": {"name": "r²SCAN, with Bader's analysis of the density", "program": "our DFT code", "known_error": "In our tests on over 100 crystals, our DFT code's and VASP's mean charges of an element differed by 0.01 e in the median, and by about 0.3 e at most, in perchlorates, where our DFT code's match a calculation with all the electrons."}, "notes": ["A Bader charge is not an oxidation state: in a salt it's usually smaller, and in an alloy it also counts how the atoms share the space.", "Our own script averages the atoms' charges, and gives any maximum of the density on a bond between two like atoms of a non-metal or metalloid to those atoms.", "Electrons between the atoms, as in an electride, count as an atom's unless the density has a maximum there."], "structure": {"cell": {"a": 4.926, "b": 7.648, "c": 8.425}, "sites": [["La", "2a", 0, 0, 0], ["La", "2b", 0, 0.5, 0.0541], ["Ag", "4d", 0, 0.2198, 0.3621], ["In", "4d", 0, 0.2965, 0.6945]], "relaxed_in": "r²SCAN", "starting_structure": "a calculated one from the Alexandria database"}, "values": {"mean_charges_e": {"La": 1.44, "Ag": -0.82, "In": -0.62}, "mean_basin_volumes_Å3": {"La": 24.6, "Ag": 26.6, "In": 28.2}}, "ground_state": {"method": "r²SCAN", "program": "our DFT code", "energy_above_hull_meV_per_atom": 0, "magnetic_order": "none"}, "run_times": {"this_property": ["Our DFT code, r²SCAN single point with Bader charges (6 atoms, 576 k-points): 40 s on 4 vCPUs (AMD EPYC)."]}}